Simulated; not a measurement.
{"formula": "MgGa5", "space_group": "C2/m", "property": "plasma frequency and Fermi velocity", "method": {"name": "r²SCAN", "program": "The DFT code and BoltzTraP2 26.3.1", "known_error": "In our tests on 28 metals, its plasma frequencies missed the measured ones by 13% in the median and were mostly too high, most of all in the magnets Fe and FeSn, at 1.7 and 2.6 times the measured."}, "notes": ["BoltzTraP2 interpolated the bands from 4460 irreducible k-points. The sums over the Fermi surface are at 300 K, without spin–orbit coupling. The plasma frequency is Drude's, unscreened. All electrons are taken to have one mean free path λ, which isn't calculated. Correlations that make electrons heavier are left out."], "structure": {"cell": {"a": 10.449, "b": 4.053, "c": 5.69, "beta": 115.25}, "sites": [["Mg", "2a", 0, 0, 0], ["Ga", "2c", 0, 0, 0.5], ["Ga", "4i", 0.3349, 0, 0.1172], ["Ga", "4i", 0.3429, 0, 0.6089]], "relaxed_in": "r²SCAN", "starting_structure": "a calculated one from the Alexandria database"}, "values": {"plasma_frequency_eV": 9.45, "rms_fermi_velocity_1e5_m_per_s": 13.6, "resistivity_times_mean_free_path_1e-16_ohm_m2": 7.79, "lowest_plasma_frequency_eV": 9.1, "highest_plasma_frequency_eV": 10.11, "resistivity_times_mean_free_path_along_best_axis_1e-16_ohm_m2": 7.03, "resistivity_times_mean_free_path_along_worst_axis_1e-16_ohm_m2": 8.34}, "ground_state": {"method": "r²SCAN", "program": "dft", "energy_above_hull_meV_per_atom": 102, "magnetic_order": "none"}, "notes_on_the_results": {"notes": ["The plasma frequency is 10.11 eV at 13° from a, 9.12 along b and 9.10 at 13° from the normal to the ab plane, with a root mean square of 9.45. On their own k-mesh, these sums have 0.34 states per eV and atom at the Fermi level.", "The resistivity times λ is 7.03 × 10⁻¹⁶ Ω m² at 14° from a, 8.14 along b and 8.34 at 14° from the normal to the ab plane, with a harmonic mean of 7.79."]}, "run_times": {"this_property": ["r²SCAN single point with band energies (6 atoms, 420 k-points, bands at 189 k-points): 16 s on 4 vCPUs (AMD EPYC).", "r²SCAN single point with band energies, 7 runs (6 atoms, 420 k-points): from 7 s (bands at 320 k-points) to 13 s (bands at 2,230 k-points) on 16 vCPUs, summing to 73 s.", "BoltzTraP2, band interpolation and Boltzmann transport, 3 runs (6 atoms, 5 bands): from 11 s (189 irreducible k-points) to 26 s (1,414 irreducible k-points) on 4 vCPUs (AMD EPYC), summing to 50 s.", "BoltzTraP2, band interpolation and Boltzmann transport (6 atoms, 5 bands, 4,460 irreducible k-points): 43 s on 32 vCPUs (AMD EPYC).", "Together these used 47 vCPU-minutes."]}}